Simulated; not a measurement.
{"formula": "V5Cr", "space_group": "Cmmm", "property": "magnetic ordering temperature, exchange couplings and magnons", "method": {"name": "r²SCAN linear response, with a classical Monte Carlo", "program": "The DFT code and UppASD 6.0.2"}, "notes": ["The spins are turned slightly, with all the electrons free to relax, and the energy is mapped on E = −Σ J e·e over pairs of unit vectors, so a positive J favours parallel spins.", "The model leaves out anisotropy, which can hold a collinear order against a small gain.", "The Curie–Weiss temperature is much rougher than an ordering temperature, and can have the wrong sign where couplings compete.", "A coupling's neighbours are the number of such pairs that an atom of its first site has, on average.", "An element's sites are numbered as they come in the structure.", "The remaining notes are on the crystal's structure and ground state.", "r²SCAN can give a metal moments that are too large, or that the real one lacks, and can choose the wrong order."], "values": {"curie_temperature_K": null, "mean_field_temperature_K": 500, "curie_weiss_temperature_K": -545, "model_keeps_the_order": false, "magnon_bandwidth_meV": null, "mean_spins_with_what_they_induce_μB": {"V1": 0.98, "V2": 0.39, "V3": 0.39, "Cr": 1.25}, "chief_couplings": [{"pair": "V2–Cr", "distance_Å": 2.54, "neighbours": 2, "spins": "opposed", "J_meV": -12.8}, {"pair": "V1–Cr", "distance_Å": 2.55, "neighbours": 4, "spins": "opposed", "J_meV": -37.1}, {"pair": "V2–V3", "distance_Å": 2.55, "neighbours": 4, "spins": "parallel", "J_meV": -0.9}, {"pair": "V2–V3", "distance_Å": 2.61, "neighbours": 2, "spins": "parallel", "J_meV": -0.46}, {"pair": "V2–V3", "distance_Å": 4.9, "neighbours": 8, "spins": "parallel", "J_meV": 0.7}, {"pair": "V1–V3", "distance_Å": 2.62, "neighbours": 4, "spins": "parallel", "J_meV": -0.31}, {"pair": "V3–V3", "distance_Å": 2.92, "neighbours": 2, "spins": "parallel", "J_meV": -1.5}, {"pair": "V1–V2", "distance_Å": 2.93, "neighbours": 4, "spins": "parallel", "J_meV": -3.4}, {"pair": "V1–V1", "distance_Å": 2.96, "neighbours": 2, "spins": "parallel", "J_meV": -13.5}, {"pair": "V1–V1", "distance_Å": 4.15, "neighbours": 2, "spins": "parallel", "J_meV": -3.6}]}, "structure": {"cell": {"a": 4.146, "b": 12.751, "c": 2.958}, "sites": [["V", "2a", 0, 0, 0], ["V", "4i", 0, 0.3379, 0], ["V", "4j", 0, 0.1696, 0.5], ["Cr", "2c", 0.5, 0, 0.5]], "relaxed_in": "r²SCAN", "starting_structure": "a calculated one from the Alexandria database"}, "ground_state": {"method": "r²SCAN", "program": "dft", "energy_above_hull_meV_per_atom": null, "magnetic_order": "ferrimagnetic"}, "notes_on_the_results": {"notes": ["In this calculation it is a metal.", "All of one atom's couplings add up to: V1 +125, V2 +14.1, V3 +8.03, Cr +179 meV. In such a sum each counts as positive where it favours this order. The model fades them out between 12 and 24 Å, and each sum is of the faded ones, though the chief couplings are given whole. In the model, parallel spins lie 63 meV per spin above this order, with the structure held.", "Cooled in UppASD, the model ends in a spiral or canted state, 0.28 meV per spin below this order. That gain is 1.0% of the cooled state's energy. In that state the V2–Cr pairs at 2.54 Å that are opposed in this order have a mean cosine of −0.82, and the V2–V3 pairs at 2.55 Å that are parallel in this order have a mean cosine of +0.39.", "In a classical Monte Carlo (UppASD) the cooled state orders at 225 K, against 500 K in mean field. Since that state isn't the collinear order that was calculated, only the mean-field figure, which is nearly the same for both, is given as a value. Pairs with the small moments of V1, V2 and V3 carry 95% of the couplings. Such moments change their size as they turn, which the model leaves out, so the temperatures are rough. In a ferrimagnet the Curie–Weiss temperature describes only the susceptibility far above the transition, and says little about the transition itself.", "The response is on a k-mesh of 1,120 points, with a smearing of 0.1 eV.", "A metal's distant couplings converge slowly. In our test on 142 metals of up to 16 atoms, by the force theorem, a k-mesh 1.5 times as fine, with the couplings faded out by 36 Å, changed the mean-field temperature by a median 1%. It changed those stiffnesses and magnon speeds that we would give as values by a median 3%, and one in ten by over 14%, and it reversed the order's stability against small turns in 9 of the metals.", "The remaining notes are on the crystal's structure and ground state.", "The energy above the hull isn't given, since it didn't pass our checks."]}, "run_times": {"this_property": ["r²SCAN single point (6 atoms, 243 k-points, spin-polarised, light settings): 10 s on 4 vCPUs (AMD EPYC).", "r²SCAN single point with exchange couplings (6 atoms, 1,120 k-points, spin-polarised): 14 min on 8 vCPUs (Intel Xeon).", "UppASD, classical Heisenberg Monte Carlo temperature scan with the model's ground state (6 spins and 13,376 couplings per cell, supercells of some thousands of spins): 23 min on 4 vCPUs (AMD EPYC).", "Together these used 3.4 vCPU-hours."]}}